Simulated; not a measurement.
{"formula": "SrAgAl", "space_group": "Pnma", "property": "relaxed structure and formation energy", "method": {"name": "r²SCAN", "program": "dft", "known_error": "On alloys and other crystals with few anions or none in our tests, it missed measured formation enthalpies by 0.05 eV per atom and volumes by 1.5% on average. Its competing phases and elements may have used any of our builds. Put on one zero, their energies agreed within 0.13 meV per atom in nine of ten, but about one magnetic run in fifty ended in another state."}, "notes": ["A learned potential took the relaxation's first steps, and DFT finished it. No distortion of lower symmetry was looked for, except any that an order of spins or orbitals brings, so the crystal may be unstable against one.", "The hull is built from a list of measured and predicted phases of these elements, in the same method. Most of those were relaxed by a learned potential and then loosely by DFT, which in a few left the potential's cell as it was.", "In our tests the cohesive energies of 22 transition metals missed by 0.4 eV per atom on average, and a compound carries its elements' errors in proportion.", "The states at the Fermi level are averaged over about 0.1 eV.", "The formation energy is relative to fcc Sr (ferromagnetic in r²SCAN, unlike the real metal; the moments lower that metal by about 8 meV per Sr atom), fcc Ag and fcc Al.", "Our list of phases has no other structure of this formula, so none was compared."], "structure": {"cell": {"a": 7.61, "b": 4.715, "c": 8.254}, "sites": [["Sr", "4c", 0.0242, 0.25, 0.1779], ["Ag", "4c", 0.2929, 0.25, 0.8774], ["Al", "4c", 0.141, 0.25, 0.5607]], "relaxed_in": "r²SCAN", "before_relaxation": {"source": "a calculated one from the Alexandria database", "space_group": "Pnma", "cell": {"a": 7.737, "b": 4.779, "c": 8.182}, "sites": [["Sr", "4c", 0.0157, 0.25, 0.1839], ["Ag", "4c", 0.2993, 0.25, 0.8896], ["Al", "4c", 0.1527, 0.25, 0.5686]]}}, "values": {"formation_energy_eV_per_atom": -0.272, "energy_above_hull_meV_per_atom": 25, "cohesive_energy_eV_per_atom": 3.02, "band_gap_eV": 0.0, "states_at_fermi_level_per_eV_per_atom": 0.35, "unenhanced_sommerfeld_coefficient_mJ_per_K2_per_mol_of_atoms": 0.83, "density_g_per_cm3": 4.99, "volume_Å3_per_atom": 24.68, "magnetic_order": "none", "dimensions_of_bonding": 3, "is_polar": false, "nearest_neighbours_Å": {"Ag–Al": 2.7, "Sr–Ag": 3.19}, "neighbours": {"Sr": "5 Ag (2 at 3.19, 1 at 3.21 and 2 at 3.40 Å), 6 Al at 3.28 to 3.60 Å and 2 Sr at 3.78 Å", "Ag": "4 Al (1 at 2.70, 2 at 2.85 and 1 at 2.86 Å) and 5 Sr (2 at 3.19, 1 at 3.21 and 2 at 3.40 Å)", "Al": "4 Ag (1 at 2.70, 2 at 2.85 and 1 at 2.86 Å), 6 Sr at 3.28 to 3.60 Å and 2 Al at 3.34 Å [distorted cuboctahedron]"}, "lowest_mixture_of_other_formulas": [{"formula": "SrAg", "space_group": "Pnma", "share_of_atoms": 0.4, "formation_energy_eV_per_atom": -0.289, "structure_is_from": "the Materials Project"}, {"formula": "SrAg2Al3", "space_group": "P6/mmm", "share_of_atoms": 0.4, "formation_energy_eV_per_atom": -0.302, "structure_is_from": "Alexandria"}, {"formula": "SrAl2", "space_group": "Imma", "share_of_atoms": 0.2, "formation_energy_eV_per_atom": -0.3, "structure_is_from": "the Materials Project"}], "energy_above_that_mixture_meV_per_atom": 25}, "notes_on_the_results": {"notes": ["No lower state came from starting with parallel spins."]}, "run_times": {"relaxation_and_ground_state": ["The learned potential PET-MAD, first guess at the structure, which DFT may not use (12 atoms): 19 s on 4 vCPUs (AMD EPYC).", "r²SCAN single point, 4 runs (12 atoms): from 17 s (120 k-points, light settings) to 32 s (120 k-points, spin-polarised, light settings) on 4 vCPUs (Intel Xeon), summing to 97 s.", "r²SCAN single point (12 atoms, 320 k-points): 20 s on 16 vCPUs (Intel Xeon).", "r²SCAN relaxation (12 atoms, 144 k-points, 7 steps): 9 s on 16 vCPUs (AMD EPYC).", "r²SCAN single point with band energies (12 atoms, 160 k-points, bands at 160 k-points): 8 s on 16 vCPUs (Intel Xeon).", "Together these used 18 vCPU-minutes."]}}